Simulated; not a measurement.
{"formula": "Li7CuSi2", "space_group": "Pnma", "property": "electric field gradients and quadrupole couplings", "method": {"name": "r²SCAN", "program": "dft", "known_error": "In our tests on 74 crystals, 83 quadrupole couplings of various elements lay typically 10% from the measured ones, and within 25% four times in five, though small ones can be far off."}, "notes": ["The gradients are for atoms at rest. Vzz is the tensor's principal value of largest size. A coupling is the size of eQVzz/h, for the isotope's tabulated quadrupole moment Q (Stone, IAEA, INDC(NDS)-0833, 2021). A site's number counts its element's sites in the structure's order."], "caution": "Some of these results are doubtful; see the notes after them.", "structure": {"cell": {"a": 7.936, "b": 4.43, "c": 17.042}, "sites": [["Li", "4c", 0.0196, 0.25, 0.122], ["Li", "4c", 0.1111, 0.25, 0.9598], ["Li", "4c", 0.1522, 0.25, 0.8131], ["Li", "4c", 0.1898, 0.25, 0.2574], ["Li", "4c", 0.3577, 0.25, 0.1206], ["Li", "4c", 0.4464, 0.25, 0.9681], ["Li", "4c", 0.4769, 0.25, 0.8183], ["Cu", "4c", 0.2747, 0.25, 0.5384], ["Si", "4c", 0.1951, 0.25, 0.4088], ["Si", "4c", 0.3164, 0.25, 0.6711]], "relaxed_in": "r²SCAN", "starting_structure": "a calculated one from the Materials Project"}, "values": {"sites": {"Li1": {"Vzz_1e21_V_per_m2": 0.2, "asymmetry": 0.18, "isotope": "7Li", "quadrupole_coupling_size_MHz": 0.19, "highest_NQR_line_MHz": 0.095}, "Li2": {"Vzz_1e21_V_per_m2": 0.16, "asymmetry": 0.6, "isotope": "7Li", "quadrupole_coupling_size_MHz": 0.154, "highest_NQR_line_MHz": 0.081}, "Li3": {"Vzz_1e21_V_per_m2": -0.06, "asymmetry": 0.02, "isotope": "7Li", "quadrupole_coupling_size_MHz": 0.062, "highest_NQR_line_MHz": 0.031}, "Li4": {"Vzz_1e21_V_per_m2": 0.21, "asymmetry": 0.19, "isotope": "7Li", "quadrupole_coupling_size_MHz": 0.199, "highest_NQR_line_MHz": 0.1}, "Li5": {"Vzz_1e21_V_per_m2": 0.2, "asymmetry": 0.06, "isotope": "7Li", "quadrupole_coupling_size_MHz": 0.195, "highest_NQR_line_MHz": 0.098}, "Li6": {"Vzz_1e21_V_per_m2": 0.19, "asymmetry": 0.02, "isotope": "7Li", "quadrupole_coupling_size_MHz": 0.18, "highest_NQR_line_MHz": 0.09}, "Li7": {"Vzz_1e21_V_per_m2": -0.08, "asymmetry": 0.45, "isotope": "7Li", "quadrupole_coupling_size_MHz": 0.081, "highest_NQR_line_MHz": 0.042}, "Cu": {"Vzz_1e21_V_per_m2": -7.4, "asymmetry": 0.1, "Vzz_axis": "towards a neighbouring Si", "isotope": "63Cu", "quadrupole_coupling_size_MHz": 39.4, "highest_NQR_line_MHz": 19.7}, "Si1": {"Vzz_1e21_V_per_m2": -1.32, "asymmetry": 0.88}, "Si2": {"Vzz_1e21_V_per_m2": 0.79, "asymmetry": 0.97}}}, "ground_state": {"method": "r²SCAN", "program": "dft", "energy_above_hull_meV_per_atom": 3, "magnetic_order": "none"}, "notes_on_the_results": {"notes": ["Among the atoms of Cu, Vzz lies along 2 different directions.", "By Löwdin's projections, Cu's d orbitals hold 9.79 electrons, and dxy + dx²−y² − (dxz + dyz)/2 − dz² is +0.12, with z along the axis of Vzz. These counts move charge from anions to cations, so they compare only between sites with like neighbours, and to about 0.03 electron. A positive imbalance makes Vzz more positive, but uneven p orbitals, which aren't counted, often outweigh it.", "At Li1, Li2, Li3, Li4, Li5, Li6, Li7, Si1 and Si2, a coarser mesh of k-points may change the gradient by up to a quarter, or by 0.04 × 10²¹ V/m² where it is small.", "Where the asymmetry is near 1, Vzz's sign and axis say little."]}, "run_times": {"this_property": ["r²SCAN single point with electric field gradients, 2 runs (40 atoms): 20 s (180 k-points) and 23 s (100 k-points) on 16 vCPUs (AMD EPYC).", "r²SCAN single point (40 atoms, 160 k-points): 35 s on 16 vCPUs (AMD EPYC).", "Together these used 21 vCPU-minutes."]}}